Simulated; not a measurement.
{"formula": "K4Na2Si6O15", "space_group": "C2/c", "property": "band gap", "method": {"name": "HSE06, without phonons or spin–orbit coupling, but for the values that name the coupling", "program": "dft", "known_error": "In our tests on crystals other than halides to which it gave 4 to 6 eV, HSE06 missed 14 measured band gaps by 0.4 eV on average, nearly always too narrow, and 28 edges of absorption by as much, either way."}, "notes": ["Coordinates of k are in the reciprocal axes of the conventional cell."], "structure": {"cell": {"a": 19.759, "b": 7.329, "c": 12.685, "beta": 117.91}, "sites": [["K", "8f", 0.0634, 0.1257, 0.1686], ["K", "8f", 0.2479, 0.3167, 0.1634], ["Na", "8f", 0.0813, 0.4121, 0.5904], ["Si", "8f", 0.0665, 0.2463, 0.887], ["Si", "8f", 0.1507, 0.1076, 0.5007], ["Si", "8f", 0.1746, 0.4531, 0.3856], ["O", "4e", 0, 0.7249, 0.25], ["O", "8f", 0.0422, 0.3157, 0.9815], ["O", "8f", 0.0867, 0.0254, 0.8961], ["O", "8f", 0.1321, 0.3089, 0.435], ["O", "8f", 0.1441, 0.1144, 0.6194], ["O", "8f", 0.1457, 0.3434, 0.9021], ["O", "8f", 0.1596, 0.4164, 0.2545], ["O", "8f", 0.234, 0.04, 0.5144]], "relaxed_in": "r²SCAN", "starting_structure": "a measured one from the Crystallography Open Database"}, "values": {"band_gap_eV": 5.99, "gap_type": "indirect, but nearly direct", "valence_top_at": "zone-boundary point k = (0.5, 0.5, 0)", "conduction_bottom_at": "Γ", "least_direct_gap_eV": 6.0, "least_direct_gap_at": "Γ", "band_gap_with_spin_orbit_eV": 5.99}, "ground_state": {"method": "r²SCAN", "program": "dft", "energy_above_hull_meV_per_atom": 4, "band_gap_eV": 4.9, "magnetic_order": "none"}, "notes_on_the_results": {"notes": ["Spin–orbit coupling doesn't change the gap in r²SCAN on this structure, and so is taken not to change HSE06's."]}, "run_times": {"this_property": ["HSE06 single point with band energies (54 atoms, 12 k-points, bands at 5 k-points): 58 s on 32 vCPUs (AMD EPYC).", "r²SCAN+SOC single point with band energies (54 atoms, 16 k-points, with a search for the band edges over many further k-points): 78 s on 16 vCPUs (AMD EPYC).", "Together these used 52 vCPU-minutes.", "Of these, the runs added for a study of the band edges with spin–orbit coupling (methods run: r²SCAN+SOC) used 21 vCPU-minutes.", "A calculation may also rest on runs that weren't added for it."]}}